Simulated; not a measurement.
{"formula": "CoB", "space_group": "Pnma", "property": "surface energy and work function", "of": {"face": "(0 0 1)", "termination": "CoB, with CoB at 0.96 Å beneath it as cut"}, "method": {"name": "r²SCAN on a slab", "program": "dft", "known_error": "In our r²SCAN tests, work functions were 0.2 eV too low on average and up to 0.7 (37 faces of 16 crystals), and five elements' mean surface energies within 21% of measurement; compounds' are untested."}, "notes": ["The slab has no spin, so any moment that Co would take up at the face is left out.", "The surface stress is rough: in our test on one face of a metal, it went from 0.8 to 1.9 N/m with the mesh and the thickness.", "The cut breaks 38.5 Co–B (2.06 to 2.09 Å), 38.5 Co–Co (2.57 to 2.58 Å) and 12.8 B–B (1.84 Å) bonds per nm², for the two new faces together.", "The slab is bare and stoichiometric. A learned potential (PET-OMat) chose its cut and starting positions, from which r²SCAN relaxed it. A reconstruction may have been missed, and no other thickness was tried."], "caution": "The crystal's structure or ground state is in some doubt; see the notes after the results.", "structure": {"cell": {"a": 5.114, "b": 3.044, "c": 3.881}, "sites": [["Co", "4c", 0.1772, 0.25, 0.1276], ["B", "4c", 0.0322, 0.25, 0.6251]], "relaxed_in": "r²SCAN", "starting_structure": "a measured one from the Crystallography Open Database", "slab": {"atoms": 24, "thickness_A": 11.6, "surface_cell": {"a": 3.04, "b": 5.11, "gamma": 90.0}}}, "values": {"surface_energy_J_per_m2": 3.23, "work_function_eV": 4.86, "tensile_surface_stress_averaged_over_directions_N_per_m": 4.2, "outer_atoms_move_out_from_slab_middle_A": {"B": -0.19, "Co": -0.12}}, "ground_state": {"method": "r²SCAN", "program": "dft", "energy_above_hull_meV_per_atom": 0, "magnetic_order": "none"}, "notes_on_the_results": {"notes": ["Another cut of this face gives 3.37 J/m².", "The remaining notes are on the crystal's structure and ground state.", "The ground state's bands, in r²SCAN, touch or overlap only slightly, and that functional can close a real gap."]}, "run_times": {"this_property": ["The learned potential PET-OMat, first guess at the structure, which DFT may not use (8 atoms): 11 s on 4 vCPUs (AMD EPYC).", "The learned potential PET-OMat, screening and relaxations of candidate slabs, 3 runs (at most 112 atoms): from 36 s (1 face) to 3.3 min (14 faces) on 16 vCPUs (AMD EPYC), summing to 4.9 min.", "r²SCAN relaxation in a fixed cell, 4 runs (cell with vacuum): from 40 s (24 atoms, 96 k-points, 4 steps) to 3.8 min (24 atoms, 96 k-points, 8 steps) on 16 vCPUs, summing to 9.7 min.", "r²SCAN single point, 7 runs: from 11 s (8 atoms, 3,332 k-points) to 45 s (24 atoms, 252 k-points, cell with vacuum) on 16 vCPUs, summing to 3.0 min.", "Together these used 4.7 vCPU-hours.", "These runs were for 4 cuts of its faces together."]}}